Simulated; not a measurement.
{"formula": "Ta4Ru5Al", "space_group": "P4/mmm", "property": "magnetic ground state among collinear orders", "method": {"name": "r²SCAN", "program": "dft", "known_error": "On metals with no moment on V to Ni or in an f shell in our tests, it told rightly whether a magnet has a net moment or is an antiferromagnet in 4 of 7, gave moments to 7 of 18 that have no magnetic order, and made weak magnets' moments several times too large. Its competing phases and elements may have used any of our builds. Put on one zero, their energies agreed within 0.13 meV per atom in nine of ten, but about one magnetic run in fifty ended in another state."}, "notes": ["The moments are spins alone, and a site's is that within a sphere whose radius is about 0.4 of its atom's shortest bond.", "A label such as Ru1 counts that element's sites, in the structure's order.", "The values with spin–orbit coupling rest on a further run, with no atom moved and the spins started along c. All the others leave it out."], "caution": "Some of these results are doubtful; see the notes after them.", "values": {"magnetic_order": "ferromagnetic", "kind_of_order_is_decided_in_this_method": false, "net_moment_μB_per_formula_unit": 0.68, "magnetisation_T": 0.052, "site_moments_μB": {"Ru1": 0.27, "Ru2": 0.16}, "spin_polarisation_at_fermi_level_percent": -20, "with_spin_orbit": {"sizes_of_spin_moments_μB": {"Ru": {"from": 0.01, "to": 0.29}}, "net_spin_moment_μB_per_formula_unit": 0.71}, "without_it_on_the_same_k_points": {"sizes_of_spin_moments_μB": {"Ru": {"from": 0.01, "to": 0.31}}, "net_spin_moment_μB_per_formula_unit": 0.79}, "list_of_orders": [{"order": "spins opposed in none of the Ru1–Ru1 pairs at 3.08 Å, none of the Ru2–Ru2 pairs at 3.08 Å and all at 9.28 Å", "energy_meV_per_magnetic_atom": -0.1}, {"order": "parallel spins", "energy_meV_per_magnetic_atom": 0}, {"order": "spins opposed in all of the Ru1–Ru1 pairs at 3.08 Å (0.3 μB on only 1/3 of the Ru)", "energy_meV_per_magnetic_atom": 0.7}]}, "structure": {"cell": {"a": 3.072, "c": 16.182}, "sites": [["Ta", "2g", 0, 0, 0.1046], ["Ta", "2g", 0, 0, 0.3108], ["Ru", "1c", 0.5, 0.5, 0], ["Ru", "2h", 0.5, 0.5, 0.2126], ["Ru", "2h", 0.5, 0.5, 0.4069], ["Al", "1b", 0, 0, 0.5]], "relaxed_in": "r²SCAN", "starting_structure": "a calculated one from the Alexandria database"}, "ground_state": {"method": "r²SCAN", "program": "dft", "energy_above_hull_meV_per_atom": 86}, "notes_on_the_results": {"notes": ["By their coarse meshes of k-points, the list's energies can be several meV off.", "The polarisation is averaged over about 0.1 eV, and is negative since it favours the minority spin.", "The magnetic order is undecided, since the lowest states are too close to rank with confidence. One of them has opposed spins and no net moment, and the values are for another. DFT often gives a metal weak moments that the real one lacks, so this one's may not be real.", "No state is clearly lower than this one, of those found from 14 collinear starts. The list's distances and energies, per magnetic atom, are from rougher runs with fewer k-points, on the structure relaxed from parallel spins. With the two compared states relaxed and with the full k-points, the best other state lies 0.3 meV per magnetic atom lower. That is so slight that parallel spins are shown by convention. The list leaves out further states, from +1.0 up. The atoms that count as magnetic here are 3/5 of the Ru."]}}